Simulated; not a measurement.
{"formula": "NiPt5Cu6", "space_group": "Immm", "property": "orbital make-up of the electronic states", "method": {"name": "r²SCAN, with Löwdin's projections of the states", "program": "our DFT code", "known_error": "In our tests on 61 crystals, our DFT code and VASP agreed within 0.05 eV on a centre and 1 point on a share nine times in ten, but another choice of orbitals often changes a share by 10 to 60% of itself, and typically moves a centre by 0.1 eV, or by 0.3 for an early metal's d and 0.7 for a metal's p."}, "notes": ["Our DFT code projects the states on free atoms' orbitals, made orthogonal by Löwdin's method, and our own script averages over energy, so counts and shares are approximate.", "A shell's centre is the mean energy of the middle 80% of its filled states, over all its element's atoms, and its marks are the means around their 10% and 90% points. Its count includes its share of the bonds, so a formally empty shell has one too.", "Energies are from the Fermi level, and states are counted down to −12 eV. A shell may have gaps between its marks, so its centre is a mean and needn't be a level. Weight in a distant band can pull a mark far out, and the centre too.", "Densities of states are of both spins, and are converged to about 5%, except beside narrow peaks and in dips. Those at the Fermi level are averaged over about 0.1 eV, so beside a steep edge they take in its tail.", "The rest of the states lies in shells that aren't named, such as most elements' outer s, or in no orbital, as between the atoms. Most metals' empty p shells aren't projected on, so their neighbours' counts and shares take in part of that weight.", "These states are calculated without spin–orbit coupling, which would split Pt 5d.", "The remaining notes are on the crystal's structure and ground state.", "r²SCAN can give a metal moments that are too large, or that the real one lacks, and can choose the wrong order."], "caution": "The crystal's structure or ground state is in some doubt; see the notes after the results.", "structure": {"cell": {"a": 3.819, "b": 7.198, "c": 11.485}, "sites": [["Ni", "2a", 0, 0, 0], ["Pt", "2d", 0.5, 0, 0.5], ["Pt", "4i", 0, 0, 0.3314], ["Pt", "4j", 0.5, 0, 0.1583], ["Cu", "4h", 0, 0.2507, 0.5], ["Cu", "8l", 0, 0.2487, 0.1653]], "relaxed_in": "r²SCAN", "starting_structure": "a calculated one from the Alexandria database"}, "values": {"filled_shells": {"Ni 3d": {"electrons_per_atom": 8.8, "centre_eV": -1.77, "lower_mark_eV": -3.9, "upper_mark_eV": -0.4}, "Pt 5d": {"electrons_per_atom": 9.2, "centre_eV": -3.1, "lower_mark_eV": -5.5, "upper_mark_eV": -0.6}, "Cu 3d": {"electrons_per_atom": 9.7, "centre_eV": -2.46, "lower_mark_eV": -4.3, "upper_mark_eV": -1.0}}, "states_at_the_fermi_level_per_eV_per_atom": 0.65, "mean_states_per_eV_per_atom_in_ranges_from_the_fermi_level": {"−1.5 to 0 eV": 1.69, "−0.3 to 0 eV": 0.98, "0 to 0.3 eV": 0.55, "0 to 1.5 eV": 0.33}, "shares_at_the_fermi_level_percent": {"Pt 5d": 34, "Cu 3d": 23, "Ni 3d": 22, "the rest": 21}, "states_at_the_fermi_level_per_eV_per_atom_of_its_element": {"Ni 3d": 1.71, "Pt 5d": 0.53, "Cu 3d": 0.29}}, "ground_state": {"method": "r²SCAN", "program": "our DFT code", "energy_above_hull_meV_per_atom": 48, "magnetic_order": "ferromagnetic", "kind_of_order_is_decided_in_this_method": false}, "notes_on_the_results": {"notes": ["Within 1.5 eV of the Fermi level the density of states, per eV and atom and averaged over about 0.1 eV, is highest (2.42) at −1.40 eV. Within 1.5 eV of the Fermi level it is lowest (0.20) at the upper end of that range.", "The remaining notes are on the crystal's structure and ground state.", "The magnetic order is undecided, since the lowest states are too close to rank with confidence."]}, "run_times": {"this_property": ["Our DFT code, r²SCAN single point with density of states (12 atoms, 11×11×11 k-mesh, 19×19×19 k-mesh for the density of states, spin-polarised): 20 min on 16 vCPUs (Intel Xeon)."]}}